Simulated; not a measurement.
{"formula": "BaMnN2", "space_group": "Cmce", "property": "Bader charges", "method": {"name": "r²SCAN, with Bader's analysis of the density", "program": "our DFT code", "known_error": "In our tests on over 100 crystals, our DFT code's and VASP's mean charges of an element differed by 0.01 e in the median, and by about 0.3 e at most, in perchlorates, where our DFT code's match a calculation with all the electrons."}, "notes": ["Sites are numbered by element in the order of the structure's list, and are given only where an element's atoms differ by 0.05 e or more.", "A Bader charge is not an oxidation state: in a salt it's usually smaller, and in an alloy it also counts how the atoms share the space.", "Our own script averages the atoms' charges, and gives any maximum of the density on a bond between two like atoms of a non-metal or metalloid to those atoms.", "Electrons between the atoms, as in an electride, count as an atom's unless the density has a maximum there.", "The remaining notes are on the crystal's structure and ground state.", "r²SCAN can give a metal moments that are too large, or that the real one lacks, and can choose the wrong order."], "caution": "The crystal's structure or ground state is in some doubt; see the notes after the results.", "values": {"mean_charges_e": {"Ba": 1.44, "Mn": 1.4, "N": -1.42}, "charges_of_unlike_sites_e": {"N1": -1.39, "N2": -1.45}, "mean_basin_volumes_Å3": {"Ba": 24.4, "Mn": 8.9, "N": 15.5}}, "structure": {"cell": {"a": 5.839, "b": 11.382, "c": 7.741}, "sites": [["Ba", "8f", 0, 0.1606, 0.0634], ["Mn", "8f", 0, 0.0529, 0.6371], ["N", "8e", 0.25, 0.3985, 0.25], ["N", "8f", 0, 0.108, 0.4135]], "relaxed_in": "r²SCAN", "starting_structure": "a calculated one from the Materials Project"}, "ground_state": {"method": "r²SCAN", "program": "our DFT code", "energy_above_hull_meV_per_atom": 0, "magnetic_order": "antiferromagnetic"}, "notes_on_the_results": {"notes": ["The remaining notes are on the crystal's structure and ground state.", "Without a U, r²SCAN may turn an insulating nitride with moments into a metal: in our tests HSE06 opened a gap of over 0.3 eV in 12 of 40 such metals."]}, "run_times": {"this_property": ["Our DFT code, r²SCAN single point with Bader charges (32 atoms, 200 k-points, spin-polarised): 2.2 min on 16 vCPUs (AMD EPYC)."]}}